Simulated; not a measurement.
{"formula": "RbAuBr2", "space_group": "R-3m", "property": "band gap", "method": {"name": "HSE06, without phonons or spin–orbit coupling, but for the values that name the coupling", "program": "dft"}, "notes": ["The change that spin–orbit coupling makes to the gap is from HSE06 made self-consistent with it.", "Coordinates of k are in the reciprocal axes of the conventional cell."], "structure": {"cell": {"a": 5.422, "c": 22.534}, "sites": [["Rb", "3a", 0, 0, 0], ["Au", "3b", 0, 0, 0.5], ["Br", "6c", 0, 0, 0.3938]], "relaxed_in": "r²SCAN+rVV10", "starting_structure": "a calculated one from the Alexandria database"}, "values": {"band_gap_eV": 4.48, "gap_type": "indirect", "valence_top_at": "zone-boundary point k = (0, 0, 1.5)", "conduction_bottom_at": "Γ", "least_direct_gap_eV": 4.94, "least_direct_gap_at": "Γ", "band_gap_with_spin_orbit_eV": 4.18, "least_direct_gap_with_spin_orbit_eV": 4.63}, "ground_state": {"method": "r²SCAN+rVV10", "program": "dft", "energy_above_hull_meV_per_atom": 164, "band_gap_eV": 3.56, "band_gap_with_spin_orbit_eV": 3.24, "magnetic_order": "none"}, "notes_on_the_results": {"on_the_method": {"known_error": "In our tests on ten ionic halides to which it gave 4 to 6 eV, HSE06 was 1.1 to 2.6 eV narrower than the measured band gap."}}, "run_times": {"this_property": ["HSE06 single point with band energies, 2 runs (4 atoms): 7 s (25 k-points, bands at 1 k-point) and 9 s (36 k-points, bands at 2 k-points) on 16 vCPUs (Intel Xeon).", "HSE06+SOC single point with band energies (4 atoms, 25 k-points, bands at 1 k-point): 45 s on 16 vCPUs (Intel Xeon).", "Together these used 16 vCPU-minutes."]}}